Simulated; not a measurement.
{"formula": "MnTiGeO6", "space_group": "P4_2nm", "property": "relaxed structure and formation energy", "method": {"name": "r²SCAN+U (U = 1.7 eV on Mn and 1.4 eV on Ti)", "program": "dft", "known_error": "On oxides and halides with a U in our tests, it missed measured formation enthalpies by 0.03 eV per atom and volumes by 1% on average. Its competing phases and elements may have used one too. Put on one zero, their energies agreed within 0.13 meV per atom in nine of ten, but about one magnetic run in fifty ended in another state."}, "notes": ["A learned potential took the relaxation's first steps, and DFT finished it. No distortion of lower symmetry was looked for, except any that an order of spins or orbitals brings, so the crystal may be unstable against one.", "The hull is built from a list of measured and predicted phases of these elements, in the same method. Most of those were relaxed by a learned potential and then loosely by DFT, which in a few left the potential's cell as it was.", "The energies of the metals with a U, and of O₂, F₂ and Cl₂, each have a shift that is fitted to measured formation enthalpies.", "A label such as O1 counts that element's sites, in the structure's order.", "The formation energy is relative to Mn's fitted energy, Ti's fitted energy, diamond Ge and O₂'s fitted energy.", "Our list of phases has no other structure of this formula, so none was compared.", "In our tests on oxides, the gap in r²SCAN with a U missed measured ones by 0.5 eV on average, and was about as often too wide as too narrow.", "r²SCAN+U can choose the wrong magnetic order, or give one to a crystal that really has none."], "caution": "Some of these results are doubtful; see the notes after them.", "values": {"formation_energy_eV_per_atom": -2.33, "energy_above_hull_meV_per_atom": 22, "band_gap_eV": 1.04, "gap_is_direct": false, "least_direct_gap_eV": 1.12, "density_g_per_cm3": 5.16, "volume_Å3_per_atom": 9.7, "magnetic_order": "ferromagnetic", "kind_of_order_is_decided_in_this_method": false, "net_moment_μB_per_formula_unit": 3.0, "dimensions_of_bonding": 3, "is_polar": true, "nearest_neighbours_Å": {"Ge–O": 1.88, "Mn–O": 1.89, "Ti–O": 1.92}, "neighbours": {"Mn": "6 O (2 at 1.89, 2 at 1.90 and 2 at 1.92 Å) [MnO₆ octahedron, angles 78 to 100°]", "Ti": "6 O (2 at 1.92, 2 at 1.96 and 2 at 1.97 Å) [TiO₆ octahedron, angles 79 to 100°]", "Ge": "6 O (2 at 1.88, 2 at 1.89 and 2 at 1.91 Å) [GeO₆ octahedron, angles 79 to 99°]", "O1": "1 Ge at 1.88 Å, 1 Mn at 1.89 Å and 1 Ti at 1.97 Å", "O2": "1 Ge at 1.89 Å, 1 Mn at 1.92 Å and 1 Ti at 1.96 Å", "O3": "1 Mn at 1.90 Å, 1 Ge at 1.91 Å and 1 Ti at 1.92 Å"}, "shortest_distances_of_other_pairs_Å": {"Mn–Ti": 2.89, "Mn–Ge": 2.92, "Ti–Ge": 2.92}, "lowest_mixture_of_other_formulas": [{"formula": "MnGeO4", "space_group": "Cmmm", "share_of_atoms": 0.667, "formation_energy_eV_per_atom": -1.877, "structure_is_by_analogy": true}, {"formula": "TiO2", "space_group": "I4_1/amd", "share_of_atoms": 0.333, "formation_energy_eV_per_atom": -3.301, "structure_is_from": "the Materials Project"}], "energy_above_that_mixture_meV_per_atom": 22}, "structure": {"cell": {"a": 4.473, "c": 8.73}, "sites": [["Mn", "2a", 0, 0, 0], ["Ti", "2a", 0, 0, 0.331], ["Ge", "2a", 0, 0, 0.6661], ["O", "4c", 0.1888, 0.1888, 0.832], ["O", "4c", 0.1971, 0.1971, 0.5041], ["O", "4c", 0.1981, 0.1981, 0.164]], "relaxed_in": "r²SCAN+U (U = 1.7 eV on Mn and 1.4 eV on Ti)", "before_relaxation": {"source": "a calculated one from the Alexandria database", "space_group": "P4_2nm", "cell": {"a": 4.539, "c": 8.84}, "sites": [["Mn", "2a", 0, 0, 0], ["Ti", "2a", 0, 0, 0.3304], ["Ge", "2a", 0, 0, 0.6663], ["O", "4c", 0.1893, 0.1893, 0.8315], ["O", "4c", 0.1953, 0.1953, 0.5034], ["O", "4c", 0.1974, 0.1974, 0.166]]}}, "notes_on_the_results": {"notes": ["Through its 6 O, Mn shares edges with 1 Ti and 1 Ge, and corners with 4 Ti and 4 Ge. Through its 6 O, Ti shares edges with 1 Mn and 1 Ge, and corners with 4 Mn and 4 Ge. Through its 6 O, Ge shares edges with 1 Mn and 1 Ti, and corners with 4 Mn and 4 Ti.", "The TiO₂ in the mixture lies 8 meV per atom below its usual form, which is in space group P4_2/mnm (COD 9001681).", "The magnetic order is undecided, since the lowest states are too close to rank with confidence.", "The gap depends on the order: in r²SCAN+U and on the same k-points, another state, with opposed spins and no net moment, has a gap that is 0.47 eV wider.", "Occupations of the d shells' natural orbitals, out of 1 for each spin, with U = 1.7 eV on Mn and 1.4 eV on Ti: Mn, majority 0.99 × 3, 0.49, 0.46 and minority 0.33, 0.31, 0.14, 0.13, 0.08; Ti, majority 0.30, 0.29, 0.18 × 2, 0.10 and minority 0.30, 0.29, 0.17 × 2, 0.10.", "The band gap runs from the top of the valence bands at Γ in the minority spin to the bottom of the conduction bands at Γ in the other. The least direct gap within one spin lies at Γ."]}, "run_times": {"relaxation_and_ground_state": ["The learned potential PET-OMat, first guess at the structure, which DFT may not use (18 atoms): 8 s on 4 vCPUs (AMD EPYC).", "r²SCAN+U single point, 8 runs: from 10 s (18 atoms, 75 k-points, light settings) to 51 s (36 atoms, 32 k-points, spin-polarised, light settings) on 4 vCPUs (AMD EPYC), summing to 3.9 min.", "r²SCAN+U single point, 5 runs (36 atoms, spin-polarised): from 18 s (32 k-points, light settings) to 64 s (108 k-points) on 16 vCPUs (AMD EPYC), summing to 2.8 min.", "r²SCAN+U relaxation (18 atoms, 100 k-points, spin-polarised, 6 steps): 19 s on 16 vCPUs (AMD EPYC).", "r²SCAN+U single point with band energies (18 atoms, 216 k-points, bands at 58 k-points, spin-polarised): 25 s on 16 vCPUs (AMD EPYC).", "r²SCAN+U single point with band energies (18 atoms, 216 k-points, bands at 3 k-points, spin-polarised): 43 s on 4 vCPUs (AMD EPYC).", "Together these used 76 vCPU-minutes."]}}